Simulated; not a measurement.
{"formula": "Ga3AsTe3", "space_group": "Cm", "property": "Bader charges", "method": {"name": "r²SCAN+rVV10, with Bader's analysis of the density", "program": "our DFT code", "known_error": "In our tests on over 100 crystals, our DFT code's and VASP's mean charges of an element differed by 0.01 e in the median, and by about 0.3 e at most, in perchlorates, where our DFT code's match a calculation with all the electrons."}, "notes": ["A Bader charge is not an oxidation state: in a salt it's usually smaller, and in an alloy it also counts how the atoms share the space.", "Our own script averages the atoms' charges, and gives any maximum of the density on a bond between two like atoms of a non-metal or metalloid to those atoms.", "Electrons between the atoms, as in an electride, count as an atom's unless the density has a maximum there.", "The values leave out spin–orbit coupling."], "caution": "The crystal's structure or ground state is in some doubt; see the notes after the results.", "structure": {"cell": {"a": 13.666, "b": 4.096, "c": 7.171, "beta": 99.14}, "sites": [["Ga", "2a", 0, 0, 0], ["Ga", "2a", 0.2459, 0, 0.7782], ["Ga", "2a", 0.4976, 0, 0.5314], ["As", "2a", 0.4303, 0, 0.8297], ["Te", "2a", 0.1881, 0, 0.0973], ["Te", "2a", 0.6909, 0, 0.5482], ["Te", "2a", 0.9202, 0, 0.3224]], "relaxed_in": "r²SCAN+rVV10", "starting_structure": "a calculated one from the Materials Project"}, "values": {"mean_charges_e": {"Ga": 0.69, "As": -0.72, "Te": -0.45}, "mean_basin_volumes_Å3": {"Ga": 17.8, "As": 29.4, "Te": 38.5}}, "ground_state": {"method": "r²SCAN+rVV10", "program": "our DFT code", "energy_above_hull_meV_per_atom": 22, "magnetic_order": "none"}, "notes_on_the_results": {"notes": ["The remaining notes are on the crystal's structure and ground state.", "Another structure of this formula, one from the Materials Project in space group Pmn2_1, lies 5 meV per atom below the crystal.", "The ground state's bands, in r²SCAN+rVV10, touch or overlap only slightly, and that functional can close a real gap."]}, "run_times": {"this_property": ["Our DFT code, r²SCAN+rVV10 single point with Bader charges (7 atoms, 432 k-points): 13 s on 16 vCPUs (AMD EPYC)."]}}